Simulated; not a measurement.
{"formula": "CaMn3(P2O7)2", "space_group": "P2_1/c", "property": "band gap and magnetic moments under pressure", "method": {"name": "r²SCAN+U (U = 1.7 eV on Mn), from cells of slightly less and more volume with the shape and atoms relaxed, at 0 K", "program": "dft", "known_error": "In our tests of r²SCAN on nine mostly stiff crystals without moments, the gap's dE/d ln V was on average 1.0 eV from the measured one and its dE/dP 7 meV per GPa, though a soft crystal's error per GPa can be many times that, and those tests say nothing of a magnet's slopes."}, "notes": ["The remaining notes are on the crystal's structure and ground state.", "In our tests on oxides of divalent Mn or Ni, the gap in r²SCAN with a U was mostly too narrow, by up to 1.8 eV.", "r²SCAN+U can choose the wrong magnetic order, or give one to a crystal that really has none."], "caution": "Some of these results are doubtful; see the notes after them.", "values": {"gap_slope_with_pressure_meV_per_GPa": null, "gap_slope_with_log_volume_eV": null, "least_direct_gap_slope_with_log_volume_eV": 0.29, "log_moment_slope_with_log_volume": 0.03, "hydrostatic_bulk_modulus_GPa": 89.6}, "structure": {"cell": {"a": 7.589, "b": 7.719, "c": 9.598, "beta": 111.56}, "sites": [["Ca", "2a", 0, 0, 0], ["Mn", "2b", 0.5, 0, 0], ["Mn", "4e", 0.3071, 0.1198, 0.4682], ["P", "4e", 0.1002, 0.0705, 0.706], ["P", "4e", 0.3707, 0.7054, 0.1898], ["O", "4e", 0.097, 0.5297, 0.799], ["O", "4e", 0.119, 0.1992, 0.5934], ["O", "4e", 0.1735, 0.6142, 0.1724], ["O", "4e", 0.2257, 0.1188, 0.8685], ["O", "4e", 0.3149, 0.6246, 0.6062], ["O", "4e", 0.4655, 0.5845, 0.113], ["O", "4e", 0.4802, 0.7173, 0.3573]], "relaxed_in": "r²SCAN+U (U = 1.7 eV on Mn)", "starting_structure": "a calculated one from the Materials Project"}, "ground_state": {"method": "r²SCAN+U", "program": "dft", "energy_above_hull_meV_per_atom": 10, "band_gap_eV": 4.2, "magnetic_order": "ferrimagnetic", "kind_of_order_is_decided_in_this_method": false}, "notes_on_the_results": {"notes": ["With 2% less and more volume (steps of 0.02 in ln V), and the shape and atoms relaxed, in the same magnetic order, the pressure changes by +1.88 and −1.70 GPa, which is a bulk modulus of 89.6 GPa. Each 1% of volume changes a by 0.40%, b by 0.44% and c by 0.21%, and the angles too.", "The r²SCAN+U gap changes by −32 meV when squeezed and by +23 meV when stretched. Those make no single slope. The squeezed side alone gives a dE/d ln V of 1.62 eV and the stretched side 1.14, and neither counts as a result.", "The least direct gap changes by −9 meV when squeezed and by +2 meV when stretched, so its dE/d ln V is 0.29 eV and its dE/dP is −3.3 meV per GPa. The two sides differ, so that slope is rough.", "The integral of the spin density's size, which is 0.67 μB per atom, changes by −0.07% when squeezed and by +0.07% when stretched, so d ln m/d ln V is 0.03. The net moment doesn't change.", "A slope of under 1 eV in the volume is within the method's error, so even its sign is unsure.", "The remaining notes are on the crystal's structure and ground state.", "The magnetic order is undecided, since the lowest states are too close to rank with confidence.", "The gap depends on the order: in r²SCAN+U and on the same k-points, another state, with opposed spins and no net moment, has a gap that is 0.08 eV wider."]}, "run_times": {"this_property": ["r²SCAN+U relaxation in a fixed cell, 7 runs (44 atoms, 80 k-points, spin-polarised): from 66 s (2 steps) to 2.8 min (7 steps) on 16 vCPUs, summing to 15 min.", "r²SCAN+U single point with band energies, 3 runs (44 atoms, 80 k-points, bands at 43 k-points, spin-polarised): 63 to 79 s each on 16 vCPUs, summing to 3.5 min.", "Together these used 4.9 vCPU-hours."]}}